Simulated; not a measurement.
{"material": "amorphous Si₃₈Hf₃₄Al₂₈ oxide", "family": "amorphous high-κ oxides", "design": {"base": "Al", "second": "Si", "second_percent": 38, "third": "Hf", "third_percent": 34, "fourth": null, "fourth_percent": 0, "nitrogen": 0}, "nominal_atomic_percent": {"Al": 9.79, "Hf": 11.89, "O": 65.03, "Si": 13.29}, "method": "One cell of this glass, which learned potentials quenched from the melt and DFT then relaxed. One cell's values scatter about the glass's. Springs kept the hot anions from pairing. So fast a quench leaves more disorder than a real glass has, and the composition may really crystallise or unmix. VASP then calculated the cells in r²SCAN+rVV10 at one k-point, without spin. A cell counts as relaxed if no force is over 0.15 eV/Å. A learned potential proposes how the ions follow a strain or a field, and directions in which it slides are pinned. That can leave one cell's modulus a fifth too high. The moduli are Voigt's averages, an upper bound. Neighbours are counted within 1.32 times the cation's usual distance to its three nearest anions, and their means are over the cations. The mean bond length averages each kind of bond's median. The formation energy is from the elements' crystals and molecules, whose runs had their own cutoff and k-meshes, with no correction. The electrons' responses are plain r²SCAN's. The spectrum is of independent electrons on a finer mesh, with the empty bands raised by HSE06's shift. Tauc's line is fitted where α is 30,000 to 200,000 per cm, and no gap is given where it ends well below the cells' lowest transitions. The index is at 633 nm, from ε∞ in a finite field, with that spectrum's dispersion.", "check_against_measurements": {"summary": "Against measurements on dense films and bulk glasses of oxides and oxynitrides, this method's mean error, and its root-mean-square error in a change, were: density 1% low and 5% (45 cases); Young's modulus 18% low and 21% (29 cases); index 1% high and 3% (34 cases); dielectric constant κ 3% low and 37% (76 cases); Tauc gap 13% low and 23% (31 cases, and 1 with no value). Over amorphous materials of all sorts, they were 1% high and 2% for 50 bond lengths, and 1% high and 13% for 53 coordination numbers. No formation energy or thermal conductivity was compared.", "properties": {"density": {"bar": "met", "least_change_taken_as_resolved": "12%"}, "Young's modulus": {"bar": "missed, with an error in a change of 21% (23% among films), against a bar of 11% and 64% for predicting no change", "least_change_taken_as_resolved": "26%"}, "refractive index": {"bar": "missed, with an error in a change of 4.1% among films, against a bar of 3.5% and 19% for predicting no change", "least_change_taken_as_resolved": "7%"}, "dielectric constant κ": {"bar": "missed, with an error in a change of 37% (45% among films), against a bar of 15% and 90% for predicting no change", "least_change_taken_as_resolved": "57%"}, "Tauc gap": {"bar": "missed, with an error in a change of 23%, against a bar of 9% and 39% for predicting no change", "least_change_taken_as_resolved": "26%"}, "mean bond length": {"bar": "missed, with an error in a change of 2.7% among films, against a bar of 2% and 22% for predicting no change", "least_change_taken_as_resolved": "4%"}, "mean coordination number": {"bar": "missed, with an error in a change of 13% (15% among films), against a bar of 10% and 69% for predicting no change", "least_change_taken_as_resolved": "17%"}}}, "atoms_in_the_cell": {"Al": 10, "Hf": 12, "O": 67, "Si": 14}, "density_g_per_cm3": 4.593, "youngs_modulus_gpa": 92.377, "mean_coordination": 4.861, "mean_bond_length_angstrom": 1.875, "formation_energy_ev_per_atom": -3.25, "bulk_modulus_gpa": 69.695, "shear_modulus_gpa": 36.11, "failures": [], "structure_from_the_learned_potential": {"cubic_cell_side_angstrom": 11.195, "positions_angstrom": {"Al": [[2.543, 9.13, 7.332], [11.167, 8.076, 5.663], [10.247, 9.443, 9.166], [9.58, 6.431, 8.297], [8.232, 3.231, 8.012], [3.069, 5.587, 7.135], [8.834, 8.701, 3.46], [4.816, 4.865, 9.588], [1.193, 5.096, 11.134], [2.777, 3.053, 9.261]], "Hf": [[5.702, 9.911, 5.2], [10.326, 0.775, 7.792], [2.027, 10.813, 10.146], [6.966, 2.778, 4.709], [1.001, 10.934, 4.561], [6.729, 6.7, 4.032], [3.856, 1.288, 3.73], [8.471, 8.745, 6.475], [10.936, 9.845, 1.438], [8.886, 6.322, 1.76], [2.015, 1.829, 1.311], [6.668, 5.391, 6.86]], "O": [[5.238, 7.949, 4.602], [8.451, 2.058, 3.603], [1.188, 9.35, 6.099], [5.005, 5.404, 11.177], [8.354, 1.282, 7.427], [5.949, 5.61, 8.601], [8.538, 5.04, 7.706], [9.597, 0.017, 2.132], [0.678, 0.899, 6.617], [4.095, 9.122, 6.327], [1.727, 5.307, 3.148], [10.422, 5.333, 9.389], [7.364, 8.448, 2.259], [2.736, 7.327, 7.051], [1.941, 0.768, 3.11], [7.535, 9.303, 4.638], [2.334, 4.094, 0.876], [2.881, 0.72, 5.508], [0.003, 11.012, 9.293], [1.797, 6.588, 10.605], [1.017, 9.091, 11.153], [2.895, 7.177, 4.512], [4.247, 5.36, 2.436], [8.804, 4.318, 1.898], [5.315, 2.587, 3.825], [11.099, 7.896, 9.135], [5.741, 10.329, 1.382], [5.876, 1.133, 10.922], [10.978, 5.093, 1.027], [9.89, 9.084, 4.933], [2.102, 4.979, 5.82], [4.647, 6.079, 6.28], [9.608, 10.088, 7.631], [0.697, 9.678, 3.112], [10.739, 2.464, 2.142], [7.307, 2.893, 9.461], [10.074, 2.822, 8.371], [2.294, 8.863, 9.111], [2.588, 2.393, 7.675], [8.439, 7.848, 8.759], [8.542, 6.81, 11.109], [3.238, 4.816, 8.711], [7.288, 7.137, 6.122], [6.995, 3.319, 6.702], [10.015, 3.095, 10.913], [6.384, 0.858, 5.655], [0.332, 6.706, 4.742], [9.9, 8.217, 2.038], [3.955, 1.127, 1.539], [4.663, 3.057, 9.609], [5.027, 7.705, 1.353], [6.745, 4.859, 4.719], [6.921, 10.105, 7.084], [2.44, 1.681, 10.424], [2.614, 10.942, 7.976], [10.026, 7.4, 6.86], [3.845, 10.537, 10.811], [6.736, 5.922, 2.076], [1.092, 3.792, 9.827], [2.858, 3.007, 2.965], [4.762, 10.763, 3.792], [8.662, 6.876, 3.745], [5.853, 1.026, 8.309], [10.619, 0.894, 4.37], [6.753, 8.7, 10.821], [0.985, 0.244, 0.691], [9.312, 9.39, 10.647]], "Si": [[8.206, 8.191, 10.357], [10.105, 3.701, 1.232], [5.961, 2.038, 9.595], [2.298, 1.005, 6.998], [5.252, 6.085, 1.368], [1.279, 7.951, 10.005], [2.881, 4.505, 2.4], [6.893, 0.548, 7.175], [10.662, 3.772, 9.575], [6.216, 8.814, 1.171], [3.963, 7.519, 5.688], [1.747, 6.014, 4.613], [9.792, 1.339, 3.059], [4.858, 0.173, 0.536]]}}, "structure_relaxed_by_dft": {"cubic_cell_side_angstrom": 11.191, "positions_angstrom": {"Al": [[2.536, 9.131, 7.334], [11.158, 8.082, 5.656], [10.253, 9.454, 9.154], [9.574, 6.425, 8.282], [8.235, 3.221, 8.005], [3.061, 5.582, 7.145], [8.844, 8.698, 3.447], [4.811, 4.875, 9.604], [1.211, 5.082, 11.124], [2.787, 3.046, 9.263]], "Hf": [[5.689, 9.91, 5.201], [10.322, 0.777, 7.779], [2.035, 10.806, 10.142], [6.947, 2.792, 4.704], [0.998, 10.941, 4.558], [6.741, 6.725, 4.064], [3.857, 1.285, 3.733], [8.461, 8.74, 6.475], [10.934, 9.852, 1.435], [8.858, 6.336, 1.759], [2.03, 1.827, 1.31], [6.655, 5.377, 6.868]], "O": [[5.22, 7.947, 4.606], [8.423, 2.061, 3.595], [1.183, 9.349, 6.097], [4.998, 5.398, 0.006], [8.346, 1.28, 7.422], [5.949, 5.608, 8.617], [8.533, 5.031, 7.702], [9.579, 0.006, 2.138], [0.686, 0.904, 6.612], [4.082, 9.121, 6.323], [1.715, 5.287, 3.151], [10.447, 5.336, 9.353], [7.396, 8.426, 2.227], [2.728, 7.324, 7.058], [1.938, 0.779, 3.12], [7.506, 9.246, 4.619], [2.355, 4.09, 0.869], [2.906, 0.709, 5.514], [0.012, 11.02, 9.278], [1.803, 6.582, 10.596], [1.023, 9.091, 11.15], [2.884, 7.168, 4.511], [4.234, 5.368, 2.456], [8.789, 4.33, 1.884], [5.29, 2.616, 3.835], [11.096, 7.904, 9.132], [5.768, 10.325, 1.386], [5.882, 1.138, 10.932], [10.999, 5.069, 1.017], [9.874, 9.086, 4.931], [2.096, 4.977, 5.827], [4.64, 6.07, 6.286], [9.601, 10.087, 7.623], [0.69, 9.687, 3.113], [10.709, 2.457, 2.137], [7.317, 2.893, 9.461], [10.072, 2.812, 8.361], [2.295, 8.864, 9.108], [2.615, 2.396, 7.668], [8.428, 7.842, 8.733], [8.561, 6.81, 11.086], [3.236, 4.817, 8.723], [7.277, 7.131, 6.141], [6.983, 3.31, 6.704], [9.997, 3.106, 10.896], [6.369, 0.87, 5.649], [0.323, 6.708, 4.736], [9.912, 8.21, 2.023], [3.958, 1.108, 1.55], [4.667, 3.065, 9.62], [5.029, 7.71, 1.363], [6.751, 4.868, 4.726], [6.915, 10.108, 7.07], [2.449, 1.672, 10.416], [2.608, 10.939, 7.977], [10.024, 7.398, 6.852], [3.853, 10.523, 10.811], [6.728, 5.93, 2.098], [1.096, 3.768, 9.827], [2.865, 2.996, 2.959], [4.775, 10.754, 3.778], [8.671, 6.88, 3.746], [5.844, 1.032, 8.313], [10.602, 0.89, 4.37], [6.744, 8.685, 10.8], [0.992, 0.243, 0.695], [9.304, 9.392, 10.626]], "Si": [[8.203, 8.187, 10.334], [10.091, 3.703, 1.226], [5.968, 2.045, 9.605], [2.305, 1.01, 6.994], [5.246, 6.086, 1.392], [1.283, 7.948, 10.003], [2.879, 4.497, 2.403], [6.88, 0.557, 7.171], [10.662, 3.771, 9.56], [6.226, 8.807, 1.162], [3.951, 7.514, 5.689], [1.733, 6.003, 4.611], [9.768, 1.339, 3.058], [4.867, 0.167, 0.544]]}}, "run_times": ["melt and quench on the learned potential PET-MAD-S 1.6 (with VASP's single points, to correct its pressure), 6 runs (100 to 103 atoms): 6,650 to 7,931 s each on 4 vCPUs (AMD EPYC).", "r²SCAN+rVV10 relaxation in VASP, 6 runs (100 to 103 atoms): 306 to 865 s each on 16 vCPUs (AMD EPYC, Intel Xeon).", "r²SCAN response to a field in VASP, 4 runs (100 to 103 atoms): 1,461 to 4,076 s each on 16 vCPUs (AMD EPYC, Intel Xeon).", "r²SCAN+rVV10 force constants in VASP, 4 runs (100 to 103 atoms): 805 to 1,454 s each on 16 vCPUs (AMD EPYC).", "r²SCAN+rVV10 elastic constants in VASP, 6 runs (100 to 103 atoms): 812 to 1,258 s each on 16 vCPUs (AMD EPYC, Intel Xeon).", "HSE06 levels in VASP, 4 runs (100 to 103 atoms): 187 to 260 s each on 16 vCPUs (AMD EPYC, Intel Xeon).", "r²SCAN optical spectrum in VASP, 4 runs (100 to 103 atoms): 646 to 825 s each on 16 vCPUs (AMD EPYC, Intel Xeon)."]}